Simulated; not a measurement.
{"reaction": "PH2(OiPr) → PH2 + OiPr", "what": "Loss of OiPr from isopropoxyphosphine as a radical, in the gas", "ligands": {"OiPr": "isopropoxo"}, "about": "Each species is calculated as one uncharged molecule in vacuum, in its lowest form found, whatever its form in a real solid, liquid or vapour. Molecules are chosen to fill series, and some have never been made.", "series": ["Loss of OiPr from MH2(OiPr) as a radical, in the gas", "Loss of X from PH2X as a radical, in the gas", "Loss of OiPr from P(OiPr)Z2 as a radical, in the gas"], "method": {"program": "The DFT code, in Gaussian basis sets, with all electrons and scalar relativity (X2C).", "structures": "Shapes, conformers and spins were searched with the learned potential OrbMol-v2. The lowest few of each spin were then relaxed in PBE0-D3(BJ), which also gave the harmonic vibrations. That used x2c-TZVPPall on C and H, and the energies' basis on other atoms.", "energies": "Single points on those structures, each with a search for lower electronic states, in x2c-TZVPPall (quadruple zeta from K on) with added diffuse functions, and with no counterpoise correction. Open shells are unrestricted, and so is a singlet where that lowers it. Each species has the spin that is lowest in ωB97M-V, which is the main method. ωB97M(2) is a double hybrid.", "CCSD(T)": "On restricted Hartree–Fock orbitals, in x2c-TZVPPall, plus MP2's change on going to x2c-QZVPPall with added diffuse functions. Hf to Hg instead have cc-pwCVTZ-PP and cc-pwCVQZ-PP, with core potentials. The valence is correlated, with any shells just under it, and the rest is frozen. It isn't extrapolated to a complete basis.", "thermal_terms": "An ideal gas at 1 bar, of rigid rotors with PBE0-D3(BJ)'s unscaled harmonic vibrations. The entropy of modes under about 100 cm⁻¹ is damped by Grimme's formula. Only one conformer counts, so entropies and free energies of floppy molecules are rough. All the methods share these terms, and the spin–orbit shift.", "charges_and_bond_orders": "Intrinsic charges and spin populations come from the DFT code's own form of intrinsic atomic orbitals, and bond orders are Wiberg–Mayer indices in similar orbitals.", "spin_orbit_coupling": "Only degenerate radicals' first-order lowering is counted, from their PBE0 orbitals, or for a free atom from the DFT code's built-in PBE atom."}, "check_against_measurements": "This reaction counts as unchecked, as the check had too few cases like it. On 36 measured main-group bond enthalpies (nearly all to H, halogens or alkyls, and none of them to Ga or In), ωB97M-V is off by a mean of 10 kJ/mol (3.1%), and passes the marks that were set beforehand.", "check_of_the_search": "Of 139 random reactions that were searched again, with 2.5 times the effort and other random starts, 0 of 263 species and 2 of 32 saddles came out over 4 kJ/mol lower. The largest fall in a barrier was 41 kJ/mol (13%). The reaction enthalpies moved by a mean of 0.1 kJ/mol (0.04%). That leaves out 1 whose repeat hadn't ended.", "products_less_reactants": {"enthalpy_at_298_K_kJ_per_mol": {"ωB97M-V": 337.9, "PBE0-D3(BJ)": 318.0, "r²SCAN-D4": 306.3, "ωB97M(2)": 341.4, "CCSD(T)": 336.6}, "agreement": "The 5 values agree on its sign. They span 35 kJ/mol, or 10% of ωB97M-V's.", "its_parts_kJ_per_mol": {"ωB97M-V electronic energy": 354.9, "spin–orbit shift": 0.0, "PBE0-D3(BJ) zero-point energy": -22.1, "heating to 298 K": 5.1}, "PBE0-D3(BJ)_entropy_at_298_K_J_per_mol_K": 167, "ωB97M-V_Gibbs_energy_at_1_bar_kJ_per_mol": {"298 K": 288, "500 K": 253, "700 K": 219}, "D3(BJ)_dispersion's_part_of_PBE0's_value_kJ_per_mol": 8.8}, "the_broken_bond_in_PBE0-D3(BJ)": {"ligand": "OiPr", "distances_Å": {"P–O": 1.631}, "bond_order": 0.87, "relaxed_force_constant_N_per_m": 443, "ligand's_intrinsic_charge_e": -0.38, "ligand's_Bader_charge_e": -0.76, "electronic_energy_to_part_the_unrelaxed_fragments_kJ_per_mol": 342, "their_relaxation_afterwards_kJ_per_mol": {"the rest": 0, "the ligand": -7}}, "ceilings_on_the_rate": {"method": "A rough ceiling, as no path was searched: the equilibrium constant, times the rate at which the two products would rejoin if every collision of hard spheres 5 Å across did so, and at most kT/h. A barrier to rejoining, a change of spin or the need to line up makes the real rate lower, perhaps by powers of ten. It's the forward rate alone, in the high-pressure limit, so a small molecule at a reactor's pressure can be far slower, and a surface far faster. The rates aren't checked against measurements, and an error of 10 kJ/mol changes one 8-fold at 300 °C. The methods share their entropies, whose error can be tenfold too, and isn't in the spread.", "200 °C": {"log10_of_the_rate_per_s": {"ωB97M-V": -18.6, "PBE0-D3(BJ)": -16.4, "r²SCAN-D4": -15.1, "ωB97M(2)": -19.0, "CCSD(T)": -18.4}, "spread_across_methods_in_powers_of_ten": 3.9, "in_ωB97M-V": {"set_by": "the products' parting", "ΔH_kJ_per_mol": 338, "log10_of_the_prefactor_of_exp(−ΔH/RT)_per_s": 18.8}}, "300 °C": {"log10_of_the_rate_per_s": {"ωB97M-V": -12.1, "PBE0-D3(BJ)": -10.3, "r²SCAN-D4": -9.2, "ωB97M(2)": -12.4, "CCSD(T)": -12.0}, "spread_across_methods_in_powers_of_ten": 3.2, "in_ωB97M-V": {"set_by": "the products' parting", "ΔH_kJ_per_mol": 338, "log10_of_the_prefactor_of_exp(−ΔH/RT)_per_s": 18.7}}, "400 °C": {"log10_of_the_rate_per_s": {"ωB97M-V": -7.5, "PBE0-D3(BJ)": -6.0, "r²SCAN-D4": -5.1, "ωB97M(2)": -7.8, "CCSD(T)": -7.4}, "spread_across_methods_in_powers_of_ten": 2.7, "in_ωB97M-V": {"set_by": "the products' parting", "ΔH_kJ_per_mol": 337, "log10_of_the_prefactor_of_exp(−ΔH/RT)_per_s": 18.6}}}, "species": [{"species": "PH2(OiPr)", "name": "isopropoxyphosphine", "formula": "C3H9OP", "spin": "singlet", "starts_relaxed": {"by the learned potential": 32, "by DFT, until clearly higher": 1}, "in_PBE0-D3(BJ)": {"bonds_to_the_centre": [{"ligand": "H", "count": 2, "distances_Å": {"P–H": 1.432}, "bond_order": 0.94, "relaxed_force_constant_N_per_m": 305, "ligand's_intrinsic_charge_e": -0.06}, {"ligand": "OiPr", "count": 1, "distances_Å": {"P–O": 1.631}, "bond_order": 0.87, "relaxed_force_constant_N_per_m": 443, "ligand's_intrinsic_charge_e": -0.38}], "angles_degrees": {"H–P–H": [91], "H–P–O": [100, 102]}, "centre's_charge_e": {"intrinsic": 0.49, "Bader": 1.82}, "dipole_moment_D": 2.03, "highest_filled_level_eV": -7.35, "orbital_gap_eV": 7.05, "zero_point_energy_kJ_per_mol": 305.4, "entropy_at_298_K_J_per_mol_K": 346, "strongest_harmonic_infrared_bands_[cm⁻¹,km/mol]": [[973, 125], [1017, 110], [1146, 91], [2309, 92], [2317, 104]], "atoms_Å": "P 0.000 0.000 0.000; H 1.272 0.650 -0.100; H 0.629 -1.286 0.020; C -0.123 0.609 -3.830; C 0.362 -0.201 -2.651; C 0.356 -1.689 -2.927; O -0.502 0.102 -1.548; H 0.512 0.434 -4.700; H -1.145 0.324 -4.086; H -0.111 1.674 -3.598; H 1.377 0.118 -2.379; H -0.649 -2.015 -3.202; H 0.678 -2.256 -2.053; H 1.034 -1.925 -3.749"}}, {"species": "PH2", "name": "phosphorus dihydride", "formula": "H2P", "spin": "doublet", "⟨S²⟩_in_ωB97M-V": 0.753, "starts_relaxed": {"by the learned potential": 8, "by DFT, until clearly higher": 3}, "in_PBE0-D3(BJ)": {"bonds_to_the_centre": [{"ligand": "H", "count": 2, "distances_Å": {"P–H": 1.423}, "bond_order": 1.0, "relaxed_force_constant_N_per_m": 329, "ligand's_intrinsic_charge_e": 0.01}], "angles_degrees": {"H–P–H": [91]}, "centre's_charge_e": {"intrinsic": -0.02, "Bader": 1.03}, "centre's_intrinsic_spin_population": 1.05, "dipole_moment_D": 0.58, "highest_filled_level_eV": -7.24, "orbital_gap_eV": 4.13, "zero_point_energy_kJ_per_mol": 35.3, "entropy_at_298_K_J_per_mol_K": 213, "strongest_harmonic_infrared_bands_[cm⁻¹,km/mol]": [[1116, 17], [2388, 48], [2398, 57]], "atoms_Å": "P 0.000 0.000 0.000; H -0.328 -0.285 1.355; H 1.155 -0.830 0.067"}}, {"species": "OiPr", "name": "isopropoxyl radical", "formula": "C3H7O", "smiles": "CC(C)[O]", "spin": "doublet", "⟨S²⟩_in_ωB97M-V": 0.754}], "run_times": ["search over shapes, conformers and spins, with the learned potential OrbMol-v2, 3 runs (3 to 14 atoms): 6 to 51 s each on 4 vCPUs (AMD EPYC).", "PBE0-D3(BJ) relaxations and vibrations, in the DFT code, 3 runs (3 to 14 atoms): 12 to 85 s each on 4 vCPUs (AMD EPYC).", "single points in four functionals, with PBE0's charges and bond orders, in the DFT code, 3 runs (3 to 14 atoms): 11 to 107 s each on 4 vCPUs (AMD EPYC, Intel Xeon).", "CCSD(T) in a triple-zeta basis, and MP2 in a quadruple-zeta one, in the DFT code (14 atoms): 51 s on 16 vCPUs (AMD EPYC).", "CCSD(T) in a triple-zeta basis, and MP2 in a quadruple-zeta one, in the DFT code (3 atoms): 4 s on 4 vCPUs (AMD EPYC).", "CCSD(T) in a triple-zeta basis, and MP2 in a quadruple-zeta one, in the DFT code (11 atoms): 95 s on 8 vCPUs (AMD EPYC).", "PBE0-D3(BJ) single points of the two unrelaxed fragments, in the DFT code (11 atoms): 10 s on 4 vCPUs (AMD EPYC)."]}